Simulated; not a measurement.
{"formula": "C12H16AgBF4N4O2", "space_group": "P-4", "property": "surface energy and band edges", "of": {"face": "(1 0 0)", "terminations": ["2 H, with C at 0.64 Å and CH at 1.20 Å beneath it as cut", "N, with C at 0.61 Å, H at 0.73 Å and H at 1.29 Å beneath it as cut"]}, "method": {"name": "r²SCAN+rVV10 on a slab", "program": "dft"}, "notes": ["The cut isn't flat, but goes round some atoms.", "The cut breaks 2.1 Ag–N (2.24 Å) bonds per nm², for the two new faces together.", "The slab's two sides differ, so its energy and stress are their means, and any pair of numbers is in the order of the terminations.", "The slab is bare and stoichiometric. A learned potential (PET-OMat) chose its cut.", "The remaining notes are on the crystal's structure and ground state.", "r²SCAN+rVV10 puts Cu's and Ag's filled d levels too high, so such a compound's gap is typically 0.6 to 1.1 eV too narrow, and can close."], "caution": "Some of these results are doubtful; see the notes after them.", "structure": {"cell": {"a": 8.59, "c": 5.483}, "sites": [["Ag", "1a", 0, 0, 0], ["B", "1c", 0.5, 0.5, 0], ["C", "4h", 0.0979, 0.4077, 0.2218], ["C", "4h", 0.156, 0.2407, 0.5767], ["C", "4h", 0.2219, 0.3311, 0.3795], ["O", "2g", 0, 0.5, 0.3713], ["N", "4h", 0.1022, 0.1702, 0.7341], ["H", "4h", 0.0283, 0.3199, 0.1266], ["H", "4h", 0.1576, 0.4794, 0.0858], ["H", "4h", 0.2985, 0.4187, 0.4598], ["H", "4h", 0.2938, 0.2546, 0.2664], ["F", "4h", 0.3936, 0.4198, 0.8524]], "relaxed_in": "r²SCAN+rVV10", "starting_structure": "a measured one from the Crystallography Open Database", "slab": {"atoms": 120, "thickness_A": 25.8, "surface_cell": {"a": 5.48, "b": 8.59, "gamma": 90.0}}}, "values": {"mean_surface_energy_J_per_m2": null, "ionisation_energy_eV": null, "electron_affinity_eV": null}, "ground_state": {"method": "r²SCAN+rVV10", "program": "dft", "energy_above_hull_meV_per_atom": 293, "magnetic_order": "none"}, "notes_on_the_results": {"notes": ["As cut, the slab has an electric field inside, from a polar cut or from charge that passes between its sides, and it wasn't relaxed. Another termination of this face needn't have one. Such a field tilts a slab's levels, and makes its energy depend on its thickness. So its figures are unreliable, and none is given as a value.", "The remaining notes are on the crystal's structure and ground state.", "Its volume ends 12% smaller than in the measured structure from which it began. The calculation leaves out thermal and zero-point expansion."], "on_the_method": {"known_error": "None applies, since it gives no value."}}, "run_times": {"this_property": ["The learned potential PET-OMat, first guess at the structure, which DFT may not use (40 atoms): 15 s on 4 vCPUs (AMD EPYC).", "The learned potential PET-OMat, screening and relaxations of candidate slabs, 6 runs: from 2.7 min (at most 128 atoms, 1 face) to 12 min (at most 128 atoms, 7 faces) on 16 vCPUs, summing to 40 min.", "r²SCAN+rVV10 relaxation in a fixed cell, 6 runs (cell with vacuum): from 32 s (80 atoms, 4 k-points, 10 steps) to 91 s (80 atoms, 6 k-points, 19 steps) on 16 vCPUs (AMD EPYC), summing to 6.6 min.", "r²SCAN+rVV10 single point, 23 runs: from 6 s (40 atoms, 36 k-points) to 7.0 min (200 atoms, 42 k-points, cell with vacuum) on 16 vCPUs (AMD EPYC), summing to 28 min.", "r²SCAN+rVV10 single point, 2 runs (40 atoms): 32 s (32 k-points) and 41 s (24 k-points) on 4 vCPUs (Intel Xeon).", "r²SCAN+rVV10 single point with band energies, 3 runs (cell with vacuum): from 36 s (120 atoms, 9 k-points, bands at 11 k-points) to 1.7 min (200 atoms, 4 k-points, bands at 14 k-points) on 16 vCPUs (AMD EPYC), summing to 3.4 min.", "r²SCAN+rVV10 single point with band energies (40 atoms, 16 k-points, bands at 1 k-point): 22 s on 4 vCPUs (Intel Xeon).", "HSE06 single point with band energies (40 atoms, 16 k-points, bands at 1 k-point): 32 s on 16 vCPUs (AMD EPYC).", "HSE06 single point, 3 runs (cell with vacuum): from 34 s (80 atoms, 3 k-points) to 2.4 min (120 atoms, 4 k-points) on 16 vCPUs (AMD EPYC), summing to 3.6 min.", "Together these used 22 vCPU-hours.", "These runs were for 6 cuts of its faces together."]}}